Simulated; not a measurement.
{"formula": "ZrTeSe", "space_group": "P6_3mc", "property": "band gap", "method": {"name": "HSE06, without phonons or spin–orbit coupling, but for the values that name the coupling", "program": "dft", "known_error": "In our tests on 27 semiconductors to which it gave under 1 eV, HSE06 missed the measured gap by 0.2 eV on average."}, "notes": ["The change that spin–orbit coupling makes to the gap is from HSE06 made self-consistent with it.", "In our tests on 16 gaps under 4 eV, HSE06 with the coupling was 0.2 eV narrower than measured on average, and it can be 1 eV narrower in an ionic crystal."], "caution": "Some of these results are doubtful; see the notes after them.", "structure": {"cell": {"a": 3.897, "c": 13.225}, "sites": [["Zr", "2b", "1/3", "2/3", 0], ["Te", "2b", "1/3", "2/3", 0.36], ["Se", "2a", 0, 0, 0.111]], "relaxed_in": "r²SCAN+rVV10", "starting_structure": "a calculated one from the Open Quantum Materials Database"}, "values": {"band_gap_eV": 0.24, "gap_type": "indirect", "valence_top_at": "Γ", "conduction_bottom_at": "M", "least_direct_gap_eV": 0.96, "least_direct_gap_at": "Γ", "band_gap_with_spin_orbit_eV": 0.0}, "ground_state": {"method": "r²SCAN+rVV10", "program": "dft", "energy_above_hull_meV_per_atom": 12, "band_gap_eV": 0.0, "band_gap_with_spin_orbit_eV": 0.0, "magnetic_order": "none"}, "notes_on_the_results": {"notes": ["With the coupling, any gap is under 0.05 eV.", "The remaining notes are on the crystal's structure and ground state.", "The crystal's relaxation began in space group Cmc2_1 with 6 atoms in the primitive cell, and ended within 0.03 Å of the higher symmetry of space group P6_3mc.", "Another structure of this formula, one built by analogy with a form of TiTeSe, in space group P3m1, lies 9 meV per atom below the crystal.", "The ground state's bands, in r²SCAN+rVV10, touch or overlap only slightly, and that functional can close a real gap.", "Spin–orbit coupling takes the ground state's density of states at the Fermi level from 0.06 to 0.15 per eV per atom."]}, "run_times": {"this_property": ["HSE06 single point (6 atoms, 96 k-points): 10 s on 16 vCPUs (AMD EPYC).", "HSE06 single point with band energies, 3 runs (6 atoms): from 12 s (60 k-points, bands at 3 k-points) to 45 s (96 k-points, bands at 4 k-points) on 16 vCPUs, summing to 96 s.", "HSE06+SOC single point (6 atoms, 60 k-points): 54 s on 16 vCPUs (AMD EPYC).", "Together these used 43 vCPU-minutes."]}}